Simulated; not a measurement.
{"formula": "K3CrPu3S8", "space_group": "R-3m", "property": "magnetic ground state among collinear orders", "method": {"name": "r²SCAN+rVV10", "program": "dft", "known_error": "On compounds of Ce, Yb and the actinides in our tests, it told rightly whether a magnet has a net moment or is an antiferromagnet in 29 of 41, and gave moments to 30 of 43 that have no magnetic order."}, "notes": ["The moments are spins alone, and a site's is that within a sphere whose radius is about 0.4 of its atom's shortest bond.", "A label such as S1 counts that element's sites, in the structure's order.", "The values with spin–orbit coupling rest on a further run, with no atom moved and the spins started along c. All the others leave it out. A small change in an actinide's spin doesn't show that the coupling matters little.", "The polarisation is averaged over about 0.1 eV.", "A partly filled 5f shell has several states in r²SCAN, and a calculation can end in one that is up to 0.1 eV per atom above the lowest, with another gap and another ranking of the magnetic orders.", "The moments on plutonium are the spins alone, without the orbital moment, which opposes the spin and is usually as large or larger. The real moments on plutonium, and their order, may be quite different, or they may vanish. With five 5f electrons plutonium's real moment is about 1 μB at most, and with six it is zero, so a larger spin here doesn't mean a larger real moment.", "Without a U, r²SCAN+rVV10 can turn an insulating sulfide or selenide with moments into a metal, as r²SCAN did GaV₄S₈ in our tests, though most such metals had no gap in HSE06 either.", "r²SCAN+rVV10 can give a metal moments that are too large, or that the real one lacks, and can choose the wrong order."], "caution": "Some of these results are doubtful; see the notes after them.", "values": {"magnetic_order": "ferromagnetic", "kind_of_order_is_decided_in_this_method": false, "net_moment_μB_per_formula_unit": 17.0, "magnetisation_T": 0.5, "site_moments_μB": {"Cr": 2.9, "Pu": 4.51, "S1": -0.08, "S2": -0.09}, "spin_polarisation_at_fermi_level_percent": 100, "whole_band_gap_of_the_insulating_spin_eV": 3.09, "with_spin_orbit": {"sizes_of_spin_moments_μB": {"Cr": 2.9, "Pu": 4.32}, "net_spin_moment_μB_per_formula_unit": 16.56}, "without_it_on_the_same_k_points": {"sizes_of_spin_moments_μB": {"Cr": 2.9, "Pu": 4.51}, "net_spin_moment_μB_per_formula_unit": 17.0}, "list_of_orders": [{"order": "parallel spins", "energy_meV_per_magnetic_atom": 0}, {"order": "spins opposed in none of the Cr–Pu pairs at 3.96 Å and all at 7.70 Å", "energy_meV_per_magnetic_atom": 0.1}, {"order": "spins opposed in all of the Cr–Pu pairs at 3.96 Å and none at 7.70 Å", "energy_meV_per_magnetic_atom": 18.1}, {"order": "Cr opposed to Pu (spins opposed in all of the Cr–Pu pairs at 3.96 Å and all at 7.70 Å)", "energy_meV_per_magnetic_atom": 18.2}]}, "structure": {"cell": {"a": 7.923, "c": 22.052}, "sites": [["K", "9d", 0.5, 0, 0.5], ["Cr", "3a", 0, 0, 0], ["Pu", "9e", 0.5, 0, 0], ["S", "6c", 0, 0, 0.2637], ["S", "18h", 0.1526, 0.8474, 0.0621]], "relaxed_in": "r²SCAN+rVV10", "starting_structure": "a calculated one from the Alexandria database"}, "ground_state": {"method": "r²SCAN+rVV10", "program": "dft", "energy_above_hull_meV_per_atom": 38}, "notes_on_the_results": {"notes": ["By their coarse meshes of k-points, the list's energies can be several meV off.", "The magnetic order is undecided, since the lowest states are too close to rank with confidence. One of them has opposed spins and no net moment, and the values are for another.", "This is the lowest state found from ten collinear starts. The list's distances and energies, per Cr or Pu atom, are from rougher runs with fewer k-points, on the structure relaxed from parallel spins. With the full k-points, and relaxed only where that promised a gain, the best other state lies 0.1 meV per Cr or Pu atom higher. The list leaves out further states, from +26 up.", "The Cr ions lie on a symmetry axis and, by a rough count from the net moment, may have their d level partly filled, and no run started from a Jahn–Teller distortion that alternates from ion to ion. So r²SCAN+rVV10 could have missed a gap that needs such a distortion, or an order of the orbitals or charges.", "The ground state's Fermi level lies about 0.3 eV above a gap of about 0.3 eV, with 2 electrons between them for every 15 atoms, and less than 0.1 eV below a gap of about 0.4 eV, with 1 hole between them for every 15 atoms. It is a half-metal, with its gap in the minority spin. r²SCAN puts the filled 5f levels of plutonium too high and the empty ones too low, which can close a gap, and then makes its magnetic order and spin polarisation unreliable."]}}